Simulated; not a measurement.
{"formula": "SrGeOSe2", "space_group": "P2_12_12_1", "property": "surface energy and band edges", "of": {"face": "(0 1 1)", "termination": "Sr, with Se at 0.65 Å beneath it as cut"}, "method": {"name": "r²SCAN on a slab, with HSE06 for the band edges that are marked so", "program": "dft", "known_error": "In our tests on ten faces, ionisation energies were on average 0.4 eV off in HSE06 and 0.8 in r²SCAN, and up to 1.1 and 1.7 too low (MgO), and seven faces' affinities 0.3 and 0.4 eV off on average, and up to 0.9 and 1.2; the surface energy is untested."}, "notes": ["The band edges are the crystal's own, and leave out the face's states in the gap.", "The cut breaks 11.2 Sr–Se (3.20 to 3.24 Å) bonds per nm², for the two new faces together.", "The slab is bare and stoichiometric. A learned potential (PET-OMat) chose its cut and starting positions, from which r²SCAN relaxed it, with its middle held. A reconstruction may have been missed.", "The remaining notes are on the crystal's structure and ground state.", "The gap in r²SCAN is typically 20 to 30% too narrow, by our tests."], "structure": {"cell": {"a": 4.695, "b": 8.38, "c": 12.666}, "sites": [["Sr", "4a", 0.0816, 0.0668, 0.146], ["Ge", "4a", 0.2325, 0.3393, 0.5671], ["O", "4a", 0.0209, 0.82, 0.0384], ["Se", "4a", 0.0777, 0.2502, 0.7297], ["Se", "4a", 0.079, 0.4132, 0.0324]], "relaxed_in": "r²SCAN", "starting_structure": "a calculated one from the Open Quantum Materials Database", "slab": {"atoms": 60, "thickness_A": 21.0, "surface_cell": {"a": 4.7, "b": 15.19, "gamma": 90.0}}}, "values": {"surface_energy_J_per_m2": 0.58, "ionisation_energy_eV": 4.51, "electron_affinity_eV": 1.6, "ionisation_energy_hse06_eV": 4.85, "electron_affinity_hse06_eV": 1.41, "gap_at_face_eV": 1.42, "filled_surface_states_above_valence_top_eV": 0.74, "empty_surface_states_below_conduction_bottom_eV": 0.74, "tensile_surface_stress_averaged_over_directions_N_per_m": -0.3, "outer_atoms_move_out_from_slab_middle_A": {"Sr": -0.3}}, "ground_state": {"method": "r²SCAN", "program": "dft", "energy_above_hull_meV_per_atom": 0, "magnetic_order": "none"}, "run_times": {"this_property": ["The learned potential PET-OMat, first guess at the structure, which DFT may not use (20 atoms): 16 s on 4 vCPUs (AMD EPYC).", "The learned potential PET-OMat, screening and relaxations of candidate slabs, 4 runs: from 1.8 min (at most 128 atoms, 1 face) to 12 min (at most 128 atoms, 14 faces) on 16 vCPUs, summing to 20 min.", "r²SCAN relaxation in a fixed cell, 6 runs (cell with vacuum): from 18 s (20 atoms, 8 k-points, 5 steps) to 2.1 min (120 atoms, 2 k-points, 7 steps) on 16 vCPUs (AMD EPYC), summing to 6.3 min.", "r²SCAN single point, 6 runs: from 21 s (20 atoms, 6 k-points, cell with vacuum) to 45 s (20 atoms, 48 k-points) on 4 vCPUs (AMD EPYC), summing to 3.4 min.", "r²SCAN single point, 6 runs (cell with vacuum): from 31 s (40 atoms, 15 k-points) to 2.8 min (120 atoms, 6 k-points) on 16 vCPUs (AMD EPYC), summing to 6.9 min.", "r²SCAN single point with band energies, 3 runs (cell with vacuum): from 74 s (40 atoms, 15 k-points, bands at 22 k-points) to 5.9 min (120 atoms, 6 k-points, bands at 10 k-points) on 16 vCPUs (AMD EPYC), summing to 9.0 min.", "r²SCAN single point with band energies, 2 runs (20 atoms, bands at 1 k-point): 26 s (20 k-points) and 30 s (30 k-points) on 4 vCPUs (AMD EPYC).", "HSE06 single point with band energies (20 atoms, 30 k-points, bands at 3 k-points): 36 s on 32 vCPUs (AMD EPYC).", "HSE06 single point, 3 runs (cell with vacuum): from 32 s (20 atoms, 6 k-points) to 4.2 min (80 atoms, 2 k-points) on 16 vCPUs (AMD EPYC), summing to 6.0 min.", "Together these used 14 vCPU-hours.", "These runs were for 3 cuts of its faces together."]}}